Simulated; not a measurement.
{"formula": "Li3Zn2SbO6", "space_group": "C2/m", "property": "Mössbauer parameters", "of": {"nucleus": "121Sb"}, "method": {"name": "r²SCAN", "program": "dft", "known_error": "In our tests its isomer shifts missed 16 measured ones by 0.5 mm/s on average, and its quadrupole couplings missed 83 measured ones of various elements, three of them Sb's, by 10% in the median."}, "notes": ["The parameters are for atoms at rest. Velocities are for the γ ray of 37.13 keV. The coupling is eQVzz, for the ground level's tabulated quadrupole moment Q of −543 mb (Stone, IAEA, INDC(NDS)-0833, 2021).", "The isomer shift is against InSb, from the density at the nucleus by a straight line that is fitted to the measured shifts of 16 sites. In our tests that line put InSb itself at +0.47 mm/s, and not at zero. How well it ranks similar crystals hasn't been tested.", "Spin–orbit coupling is left out, which can move the gradients at and beside Sb. In our tests it moved some heavy elements' by next to nothing, and Bi's in Bi₂Se₃ by over half.", "The remaining notes are on the crystal's structure and ground state.", "The gap in r²SCAN is typically 20 to 30% too narrow, by our tests."], "values": {"sites": {"Sb": {"isomer_shift_mm_per_s": 7.71, "quadrupole_coupling_mm_per_s": 0.75, "Vzz_1e21_V_per_m2": -1.71, "asymmetry": 0.79, "Vzz_axis": "at 19° to its shortest bond (to O)"}}}, "structure": {"cell": {"a": 5.246, "b": 9.035, "c": 5.181, "beta": 110.21}, "sites": [["Li", "2a", 0, 0, 0], ["Li", "4g", 0, 0.329, 0], ["Zn", "4h", 0, 0.1664, 0.5], ["Sb", "2d", 0, 0.5, 0.5], ["O", "4i", 0.263, 0, 0.7284], ["O", "8j", 0.235, 0.3425, 0.7356]], "relaxed_in": "r²SCAN", "starting_structure": "a calculated one from the Materials Project"}, "ground_state": {"method": "r²SCAN", "program": "dft", "energy_above_hull_meV_per_atom": 13, "magnetic_order": "none"}, "notes_on_the_results": {"notes": ["By Löwdin's projections, Sb's valence shell holds 1.01 s and 1.89 p electrons, of which the p orbital along the axis of Vzz holds 0.63 electrons, and the two across it 0.63 each on average. These counts move charge from anions to cations, so they compare only between sites with like neighbours, and to about 0.03 electron. In our tests an imbalance of under 0.2 electron followed the gradient poorly. In a few test crystals an s electron was worth about −19 mm/s of shift, and a p electron +1."]}, "run_times": {"this_property": ["r²SCAN single point with electric field gradients (12 atoms, 7×7×7 k-mesh): 13 s on 4 vCPUs (AMD EPYC).", "r²SCAN single point (12 atoms, 7×7×7 k-mesh): 21 s on 4 vCPUs (AMD EPYC).", "Together these used 2.3 vCPU-minutes."]}}